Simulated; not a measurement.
{"formula": "Cs2CrNp2S6", "space_group": "C2/m", "property": "Mössbauer parameters", "of": {"nucleus": "237Np"}, "method": {"name": "r²SCAN+rVV10", "program": "dft", "known_error": "In our tests its isomer shifts missed 6 measured ones by 6 mm/s on average, of a range of 92."}, "notes": ["The parameters are for atoms at rest. They are calculated with harder PAW data than usual. Velocities are for the γ ray of 59.54 keV. The coupling is eQVzz, for the ground level's tabulated quadrupole moment Q of +3886 mb (Stone, IAEA, INDC(NDS)-0833, 2021).", "The isomer shift is against NpAl₂, from the density at the nucleus by a straight line that is fitted to the measured shifts of 6 sites. So few sites, of which only one is in a metal, make the known error itself unsure. The one of Np(VI) was missed by 16 mm/s when it was left out of the fit. We haven't compared this nucleus's calculated couplings with measured ones.", "Spin–orbit coupling is left out, which can move the gradients at and beside Np. In our tests it moved some heavy elements' by next to nothing, and Bi's in Bi₂Se₃ by over half.", "The gradients are those of the magnetic state, whose order, uneven filling of the orbitals or slight distortion can give a site a gradient or an asymmetry that the structure's symmetry forbids.", "A range runs over a site's atoms, which the magnetic state makes differ.", "The remaining notes are on the crystal's structure and ground state.", "A partly filled 5f shell has several states in r²SCAN, and a calculation can end in one that is up to 0.1 eV per atom above the lowest, with another gap and another ranking of the magnetic orders.", "The ground state's moments on neptunium are the spins alone, without the orbital moments that spin–orbit coupling brings. The real moments on neptunium, and their order, may be quite different, or they may vanish.", "r²SCAN puts the filled 5f levels of neptunium too high and the empty ones too low, so the real gap may be much wider than r²SCAN's.", "r²SCAN+rVV10 can choose the wrong magnetic order, or give one to a crystal that really has none."], "caution": "The crystal's structure or ground state is in some doubt; see the notes after the results.", "structure": {"cell": {"a": 6.822, "b": 11.577, "c": 8.465, "beta": 105.89}, "sites": [["Cs", "4g", 0, 0.171, 0], ["Cr", "2c", 0, 0, 0.5], ["Np", "4h", 0, 0.3319, 0.5], ["S", "4i", 0.2437, 0, 0.3277], ["S", "8j", 0.216, 0.1527, 0.6747]], "relaxed_in": "r²SCAN+rVV10", "starting_structure": "a calculated one from the Alexandria database"}, "values": {"sites": {"Np": {"isomer_shift_mm_per_s": {"from": -2, "to": 15}, "quadrupole_coupling_mm_per_s": null}}}, "ground_state": {"method": "r²SCAN+rVV10", "program": "dft", "energy_above_hull_meV_per_atom": null, "magnetic_order": "ferromagnetic", "kind_of_order_is_decided_in_this_method": false}, "notes_on_the_results": {"notes": ["At Np the calculation gives a quadrupole coupling eQVzz of +37.32 to +42.00 mm/s, from Vzz = +19.1 to +21.5 and η = 0.02 to 0.44, with Vzz in 10²¹ V/m².", "No quadrupole coupling is given as a value, since the f shell may be partly filled, and this calculation can't be relied on for which of its orbitals are filled.", "No hyperfine field is given, since at Np it usually comes mostly from the 5f electrons' orbital moment, which needs spin–orbit coupling.", "The remaining notes are on the crystal's structure and ground state.", "The magnetic order is undecided, since the lowest states are too close to rank with confidence.", "An order of the f orbitals shifts atoms by up to 0.05 Å, which is averaged out in the structure that is given.", "The d and f electrons can settle in several states here, and a plain start needn't reach the lowest. So after a first relaxation and search of the magnetic orders, the DFT code searched for it, on coarse settings and with no symmetry imposed. The r²SCAN+rVV10 structure and order were then found again, starting from that search's orbitals, which may have less symmetry than the structure that is given. A lower state may still exist, as in a larger cell. The crystal isn't compared with competing phases, since their orbitals weren't searched in that way. The ground state wasn't run with spin–orbit coupling, since such a run can't be started from chosen orbitals here."]}, "run_times": {"this_property": ["r²SCAN+rVV10 single point with electric field gradients (11 atoms, 144 k-points, spin-polarised, 800 eV cutoff): 4.8 min on 16 vCPUs (Intel Xeon)."]}}